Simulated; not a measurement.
{"formula": "Rb2MoS3", "space_group": "P-1", "property": "electric field gradients and quadrupole couplings", "method": {"name": "r²SCAN+rVV10", "program": "dft", "known_error": "In our tests on 74 crystals, none a known magnet or with a U, 83 quadrupole couplings lay typically 10% from the measured ones, but small ones can be far off, and in four salts with nearly degenerate d orbitals Fe's Mössbauer splittings were mostly 1.6 to 3 times too large."}, "notes": ["The gradients are for atoms at rest. Vzz is the tensor's principal value of largest size. A coupling is the size of eQVzz/h, for the isotope's tabulated quadrupole moment Q (Stone, IAEA, INDC(NDS)-0833, 2021). A site's number counts its element's sites in the structure's order.", "The gradients are those of the magnetic state, whose order, uneven filling of the orbitals or slight distortion can give a site a gradient or an asymmetry that the structure's symmetry forbids. Where it makes a site's atoms differ, the largest is given. An NQR line leaves out the hyperfine field of that order, which would split it.", "The remaining notes are on the crystal's structure and ground state.", "Without a U, the gap in r²SCAN+rVV10 of a compound with moments on an open d shell can be several times too narrow.", "r²SCAN+rVV10 can choose the wrong magnetic order, or give one to a crystal that really has none."], "caution": "Some of these results are doubtful; see the notes after them.", "values": {"sites": {"Rb1": {"Vzz_1e21_V_per_m2": 3.02, "asymmetry": 0.49, "Vzz_axis": "at 44° to its shortest bond (to S)", "isotope": "87Rb", "quadrupole_coupling_size_MHz": 9.74, "highest_NQR_line_MHz": 5.06}, "Rb2": {"Vzz_1e21_V_per_m2": 2.24, "asymmetry": 0.26, "Vzz_axis": "at 42° to its shortest bond (to S)", "isotope": "87Rb", "quadrupole_coupling_size_MHz": 7.25, "highest_NQR_line_MHz": 3.66}, "Mo": {"Vzz_1e21_V_per_m2": -5.6, "asymmetry": 0.4, "isotope": "95Mo", "quadrupole_coupling_size_MHz": 2.98, "highest_NQR_line_MHz": 0.868}, "S1": {"Vzz_1e21_V_per_m2": 2.21, "asymmetry": 0.92, "isotope": "33S", "quadrupole_coupling_size_MHz": 3.71, "highest_NQR_line_MHz": 2.1}, "S2": {"Vzz_1e21_V_per_m2": 2.96, "asymmetry": 0.2, "isotope": "33S", "quadrupole_coupling_size_MHz": 4.97, "highest_NQR_line_MHz": 2.5}, "S3": {"Vzz_1e21_V_per_m2": -2.18, "asymmetry": 0.93, "isotope": "33S", "quadrupole_coupling_size_MHz": 3.66, "highest_NQR_line_MHz": 2.08}}}, "structure": {"cell": {"a": 6.917, "b": 7.43, "c": 8.579, "alpha": 73.12, "beta": 68.44, "gamma": 64.61}, "sites": [["Rb", "2i", 0.0847, 0.1964, 0.1395], ["Rb", "2i", 0.3295, 0.5731, 0.3088], ["Mo", "2i", 0.3801, 0.0508, 0.6666], ["S", "2i", 0.1744, 0.3666, 0.7237], ["S", "2i", 0.2657, 0.959, 0.4907], ["S", "2i", 0.3873, 0.8253, 0.9054]], "relaxed_in": "r²SCAN+rVV10", "starting_structure": "a calculated one from the Open Quantum Materials Database"}, "ground_state": {"method": "r²SCAN+rVV10", "program": "dft", "energy_above_hull_meV_per_atom": 26, "magnetic_order": "antiferromagnetic"}, "notes_on_the_results": {"notes": ["Where the asymmetry is near 1, Vzz's sign and axis say little."]}, "run_times": {"this_property": ["r²SCAN+rVV10 single point with electric field gradients (12 atoms, 120 k-points, spin-polarised): 1.7 min on 16 vCPUs (Intel Xeon)."]}}